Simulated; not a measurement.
{"material": "amorphous SiO₂/largely crystalline HfO₂ with an oxide layer of 75% Dy and 25% Gd", "family": "dipole layers between amorphous silica and largely crystalline hafnia", "design": {"dopant": "Gd", "codopant": "Dy", "share": 75}, "added_cations_1e14_per_cm2": {"Dy": 5.44, "Gd": 1.81}, "method": "Learned potentials made this structure. NEP89 quenched the two films, and PET-MAD relaxed them, and then, with every mass set to 25 u, melted the middle of the stack at 5000 K, held it at 3200 K for 4.5 ps, cooled it to 1400 K in 9 ps and then to 100 K, and relaxed it. r²SCAN in VASP at 420 eV (PAW, Γ point, dipole correction) then relaxed it for up to 12 steps, towards 0.12 eV/Å. Atoms tagged 0 stayed where the potentials put them, and those tagged 2 moved as one body. A threshold shift is the vacuum step of a blank, which is the same stack with a layer of HfO₂, less this stack's. The learned potential is poor for open 4f shells, so it melted Y in place of Dy, and only the DFT relaxation tells the two apart. There Dy is trivalent, with its 4f electrons held in the core, so their levels are left out of the gap. The learned potential is poor for open 4f shells, so it melted Y in place of Gd, and only the DFT relaxation tells the two apart. There Gd is trivalent, with its 4f electrons held in the core, so their levels are left out of the gap. Our DFT code has no PAW file of Eu, Gd or Yb with 4f in the core, so VASP calculated these cells. The undoped ones are our DFT code's.", "check_against_measurements": "This method missed its check: for six elements, differences between mean shifts were 0.32 V off, where 0.25 was allowed and predicting no change gives 0.44. That supports a large change's direction, and not its size. The other quantities are unchecked. Measured with Dy alone, in other stacks: about −0.25 V from a 1 nm cap, of which an unknown share reached the interface (Van Elshocht et al., Journal of Vacuum Science and Technology B 27, 209, 2009). Measured with Gd alone, in other stacks: about −0.35 V from a cap of unknown dose, though +0.11 V without the gate's silicon overlayer (Caraveo-Frescas et al., Applied Physics Letters, 2012).", "limits": "There is no silicon channel, gate metal or fixed charge, and the layer was put at the interface by hand. The potentials have no explicit long-range electrostatics. PET-MAD's energies favour large dipoles more than r²SCAN's do, so it probably exaggerates differences between layers. The slab's free faces can set its gap. The melt's height is fixed by an assumed volume for each oxide, which the added thickness mostly repeats.", "note": "This is one small glass. Its step scatters from glass to glass by 0.6 to 1.2 V, depending on the layer, so only the mean of many is a prediction. A state's shares are of its weight inside VASP's PAW spheres, and another division would give other shares.", "caution": "Some of these results are doubtful; see the notes after them.", "zero_of_the_shifts": "The blank only adds HfO₂ to HfO₂, which should shift nothing, yet its vacuum step lies 0.26 ± 0.05 V from that of the stack with no layer, for an unknown cause. So the zero of these shifts is unsure by about that much, and those from the blank were mostly more negative than the measured ones.", "threshold_shift_of_all_cells_V": {"mean": -0.451, "standard_error": 0.075, "cells": 128, "mean_from_the_stack_with_no_layer": -0.186}, "r2SCAN": {"vacuum_step_hafnia_less_silica_eV": -0.787, "slab_gap_eV": 4.27, "highest_filled_state_shares": {"O": 0.93, "Si": 0.0, "Hf": 0.06, "Gd": 0.01, "Dy": 0.01}, "lowest_empty_state_shares": {"O": 0.23, "Si": 0.02, "Hf": 0.3, "Gd": 0.06, "Dy": 0.39}, "threshold_shift_V": -1.216, "largest_force_left_eV_per_angstrom": 0.155, "dopants": {"Dy": {"effective_coordination_number": 5.36, "oxygen_bond_angstrom": 2.255, "share_of_its_oxygens_on_Si": 0.44, "share_of_its_oxygens_on_Hf": 0.48}, "Gd": {"effective_coordination_number": 5.93, "oxygen_bond_angstrom": 2.324, "share_of_its_oxygens_on_Si": 0.31, "share_of_its_oxygens_on_Hf": 0.62}}, "Si_O_Si_bridges": 44, "oxygens_on_one_Si": 9, "O_O_bonds": 0}, "structure_from_the_learned_potentials": {"cell_angstrom": [10.5, 10.5, 30.0], "elements": "O O Si O Si Si Si O O O O Si O O O O O O O Si O Si O Si O Si Si O O Si O Si O O O O O Si O O Si O Si Si O O Si O O O O Si Si O O O Si O Si O O O O O O O O Si O Si Si O Hf O O Hf O Hf O O Hf O Hf O O O O O Hf Hf O O Hf O O O O Hf O O Hf O O O O O O O Hf Hf O O O O Hf O Hf O Hf Hf O O Hf Hf Hf O O Hf O O Hf O Hf O O O O Hf O Hf O O O O O Gd O Dy O O Gd Dy Dy O O O O Dy O O Dy Dy O O", "tags": "01110001101101101001010101101101101111000100010111111011000110001001110122111111122221211221121121211211112212212122222112221121222221112211212111111111111111111111", "positions_angstrom": [[1.367, 3.552, 9.33], [0.847, 4.838, 11.597], [6.833, 4.984, 9.794], [4.532, 6.509, 12.702], [2.68, 0.043, 7.535], [1.785, 3.06, 7.834], [7.221, 2.867, 6.219], [3.229, 0.313, 15.562], [8.099, 0.348, 11.706], [1.906, 1.447, 7.767], [8.744, 8.551, 11.039], [1.772, 0.828, 15.16], [5.672, 4.278, 8.922], [9.235, 8.614, 14.443], [5.76, 10.393, 11.343], [3.459, 10.0, 8.881], [3.319, 3.531, 14.222], [0.466, 3.497, 6.909], [2.461, 7.602, 8.861], [2.968, 2.394, 13.134], [6.526, 1.433, 5.818], [1.821, 5.997, 15.503], [8.234, 2.994, 7.571], [7.317, 9.588, 10.949], [9.153, 5.465, 6.841], [4.887, 8.071, 12.205], [7.831, 1.032, 13.124], [6.089, 9.77, 7.052], [6.522, 8.207, 11.904], [5.184, 0.126, 12.843], [8.081, 5.749, 9.16], [10.373, 8.774, 11.111], [2.521, 2.819, 11.634], [5.876, 3.805, 6.432], [4.226, 1.375, 12.941], [0.642, 7.41, 11.595], [5.843, 5.982, 10.633], [1.97, 4.057, 10.771], [10.291, 7.312, 8.154], [7.688, 7.738, 7.629], [4.943, 3.433, 7.743], [1.368, 2.003, 16.225], [8.811, 6.591, 7.962], [9.366, 3.856, 6.689], [3.839, 0.305, 6.387], [3.848, 8.267, 10.995], [5.399, 0.698, 6.784], [3.285, 5.069, 10.661], [9.514, 5.967, 13.106], [7.061, 5.084, 13.483], [0.689, 10.105, 15.015], [0.493, 6.094, 12.582], [6.901, 3.918, 12.406], [5.242, 8.067, 8.842], [7.489, 3.999, 10.91], [3.202, 6.661, 18.972], [3.756, 8.474, 9.413], [8.5, 3.417, 5.299], [6.584, 8.789, 8.219], [5.222, 4.006, 12.236], [1.522, 6.066, 13.888], [1.533, 9.385, 7.239], [3.312, 3.668, 7.532], [7.314, 9.8, 9.268], [6.479, 0.404, 13.891], [0.505, 9.265, 9.631], [5.182, 1.82, 7.974], [10.037, 9.899, 13.886], [7.462, 2.591, 13.099], [4.624, 5.348, 11.489], [1.046, 8.33, 8.417], [0.126, 9.795, 12.374], [8.443, 9.682, 23.166], [4.945, 0.618, 24.693], [5.228, 9.987, 17.181], [1.443, 0.206, 19.254], [1.447, 9.447, 20.927], [4.923, 5.521, 19.445], [8.447, 9.284, 21.169], [4.953, 9.434, 21.002], [10.123, 2.87, 20.522], [10.19, 5.55, 22.885], [1.438, 4.431, 23.17], [3.193, 0.294, 22.882], [3.191, 5.541, 22.875], [6.258, 7.079, 15.195], [10.193, 0.299, 22.874], [6.349, 6.916, 18.812], [1.454, 5.602, 19.384], [6.693, 7.017, 24.267], [1.441, 0.616, 24.695], [4.935, 6.886, 20.899], [4.988, 0.162, 19.276], [1.438, 3.058, 24.644], [1.097, 4.771, 16.354], [10.074, 4.307, 18.887], [4.938, 3.06, 24.648], [8.399, 5.71, 18.916], [3.19, 3.016, 22.688], [6.842, 9.584, 19.2], [6.736, 2.866, 20.466], [8.44, 5.87, 24.701], [9.976, 9.606, 19.132], [1.406, 4.238, 20.911], [1.472, 6.914, 20.882], [3.192, 1.389, 18.873], [10.191, 8.273, 22.687], [6.692, 8.271, 22.684], [6.742, 8.166, 20.607], [10.192, 7.02, 24.272], [4.942, 5.868, 24.689], [8.507, 6.729, 17.23], [10.193, 3.023, 22.687], [8.465, 4.124, 21.034], [3.193, 7.015, 24.263], [3.192, 8.267, 22.679], [10.194, 1.766, 24.268], [6.694, 0.298, 22.876], [6.693, 1.764, 24.272], [3.188, 2.75, 20.484], [8.409, 1.671, 20.381], [8.443, 0.616, 24.694], [1.442, 9.681, 23.166], [3.192, 1.764, 24.272], [10.139, 8.182, 20.574], [4.896, 4.191, 20.975], [8.442, 8.312, 24.64], [3.215, 8.038, 20.6], [4.941, 8.309, 24.637], [8.444, 3.058, 24.642], [4.942, 4.427, 23.169], [6.693, 5.546, 22.878], [8.442, 4.433, 23.172], [5.27, 3.342, 16.14], [6.433, 1.554, 18.629], [8.425, 6.9, 20.486], [1.444, 8.31, 24.638], [4.943, 9.681, 23.166], [4.975, 1.691, 20.71], [8.442, 0.514, 18.577], [1.444, 5.869, 24.696], [1.411, 1.729, 20.743], [6.687, 3.019, 22.691], [10.485, 6.929, 18.864], [4.534, 9.186, 13.335], [10.174, 8.433, 16.959], [1.727, 1.512, 13.692], [3.106, 3.43, 16.543], [8.323, 9.718, 16.989], [8.341, 1.915, 16.958], [6.27, 1.449, 16.361], [6.775, 8.197, 17.022], [5.178, 5.15, 14.713], [6.728, 4.393, 19.057], [1.352, 9.835, 17.461], [3.195, 4.141, 18.87], [10.378, 1.631, 18.716], [3.16, 9.02, 16.768], [9.118, 0.766, 14.042], [3.313, 9.347, 19.046], [10.158, 3.028, 16.998], [7.858, 7.161, 13.533], [3.402, 5.682, 15.867], [1.534, 7.453, 16.153]]}, "structure_after_r2SCAN": {"cell_angstrom": [10.5, 10.5, 30.0], "elements": "O O Si O Si Si Si O O O O Si O O O O O O O Si O Si O Si O Si Si O O Si O Si O O O O O Si O O Si O Si Si O O Si O O O O Si Si O O O Si O Si O O O O O O O O Si O Si Si O Hf O O Hf O Hf O O Hf O Hf O O O O O Hf Hf O O Hf O O O O Hf O O Hf O O O O O O O Hf Hf O O O O Hf O Hf O Hf Hf O O Hf Hf Hf O O Hf O O Hf O Hf O O O O Hf O Hf O O O O O Gd O Dy O O Gd Dy Dy O O O O Dy O O Dy Dy O O", "tags": "01110001101101101001010101101101101111000100010111111011000110001001110122111111122221211221121121211211112212212122222112221121222221112211212111111111111111111111", "positions_angstrom": [[1.367, 3.552, 9.33], [0.934, 4.886, 11.624], [6.833, 4.986, 9.782], [4.529, 6.617, 12.646], [2.68, 0.043, 7.535], [1.785, 3.06, 7.834], [7.221, 2.867, 6.219], [3.226, 0.92, 15.433], [8.094, 0.458, 11.578], [1.906, 1.447, 7.767], [8.726, 8.594, 11.11], [1.716, 1.216, 14.96], [5.672, 4.278, 8.922], [9.32, 8.826, 14.256], [5.738, 10.485, 11.28], [3.459, 10.0, 8.881], [3.344, 3.766, 14.09], [0.466, 3.497, 6.909], [2.461, 7.602, 8.861], [3.078, 2.596, 13.02], [6.526, 1.433, 5.818], [1.998, 6.352, 15.442], [8.234, 2.994, 7.571], [7.282, 9.653, 10.93], [9.153, 5.465, 6.841], [4.868, 8.184, 12.209], [7.843, 1.129, 13.001], [6.089, 9.77, 7.052], [6.489, 8.31, 11.854], [5.195, 0.244, 12.782], [8.081, 5.749, 9.16], [10.365, 8.813, 11.087], [2.76, 2.944, 11.466], [5.876, 3.805, 6.432], [4.354, 1.565, 12.954], [0.573, 7.442, 11.607], [5.884, 6.04, 10.592], [2.03, 4.154, 10.712], [10.291, 7.312, 8.154], [7.688, 7.738, 7.629], [4.943, 3.433, 7.743], [1.208, 2.456, 15.871], [8.811, 6.591, 7.962], [9.366, 3.856, 6.689], [3.839, 0.305, 6.387], [3.825, 8.347, 10.996], [5.399, 0.698, 6.784], [3.294, 5.236, 10.572], [9.665, 5.941, 13.31], [7.135, 5.209, 13.374], [0.783, 10.372, 14.773], [0.579, 6.139, 12.625], [6.881, 4.0, 12.378], [5.242, 8.067, 8.842], [7.488, 3.99, 10.887], [3.216, 7.183, 18.554], [3.756, 8.474, 9.413], [8.5, 3.417, 5.299], [6.584, 8.789, 8.219], [5.22, 4.133, 12.19], [1.697, 6.25, 13.829], [1.533, 9.385, 7.239], [3.312, 3.668, 7.532], [7.314, 9.8, 9.268], [6.553, 0.398, 13.775], [0.505, 9.265, 9.631], [5.182, 1.82, 7.974], [10.112, 10.112, 13.689], [7.346, 2.656, 13.121], [4.624, 5.465, 11.434], [1.046, 8.33, 8.417], [0.196, 9.955, 12.194], [8.445, 10.177, 22.723], [4.947, 1.112, 24.25], [5.249, 10.386, 16.832], [1.435, 0.725, 18.883], [1.44, 9.938, 20.525], [4.916, 6.024, 19.044], [8.459, 9.784, 20.731], [4.97, 9.923, 20.589], [10.125, 3.378, 20.111], [10.193, 6.045, 22.441], [1.441, 4.926, 22.727], [3.195, 0.789, 22.438], [3.194, 6.036, 22.432], [6.335, 7.384, 14.865], [10.195, 0.794, 22.43], [6.371, 7.394, 18.432], [1.462, 6.084, 18.894], [6.695, 7.512, 23.823], [1.443, 1.111, 24.251], [4.927, 7.386, 20.485], [5.019, 0.64, 18.906], [1.44, 3.553, 24.201], [1.24, 5.267, 16.442], [10.005, 4.794, 18.521], [4.94, 3.554, 24.205], [8.369, 6.171, 18.569], [3.193, 3.51, 22.245], [6.85, 10.07, 18.817], [6.728, 3.35, 20.049], [8.442, 6.364, 24.257], [10.012, 10.105, 18.739], [1.397, 4.74, 20.453], [1.482, 7.406, 20.418], [3.184, 1.97, 18.39], [10.194, 8.768, 22.244], [6.694, 8.766, 22.24], [6.751, 8.648, 20.197], [10.195, 7.515, 23.829], [4.944, 6.363, 24.246], [8.501, 7.133, 16.854], [10.195, 3.518, 22.243], [8.446, 4.632, 20.606], [3.195, 7.509, 23.82], [3.194, 8.762, 22.236], [10.196, 2.261, 23.825], [6.696, 0.793, 22.433], [6.695, 2.259, 23.828], [3.196, 3.262, 20.086], [8.416, 2.186, 19.984], [8.446, 1.111, 24.251], [1.444, 10.176, 22.722], [3.195, 2.259, 23.829], [10.151, 8.661, 20.163], [4.916, 4.683, 20.566], [8.444, 8.806, 24.196], [3.201, 8.52, 20.183], [4.944, 8.804, 24.194], [8.446, 3.553, 24.199], [4.944, 4.921, 22.726], [6.695, 6.041, 22.435], [8.445, 4.928, 22.728], [5.301, 3.656, 15.968], [6.466, 1.999, 18.275], [8.432, 7.404, 20.09], [1.446, 8.805, 24.195], [4.946, 10.175, 22.722], [4.954, 2.183, 20.288], [8.467, 0.98, 18.229], [1.446, 6.364, 24.252], [1.439, 2.232, 20.34], [6.689, 3.514, 22.248], [10.472, 7.412, 18.473], [4.488, 9.338, 13.302], [10.216, 8.861, 16.636], [1.752, 1.754, 13.429], [3.16, 3.58, 16.432], [8.317, 10.186, 16.633], [8.364, 2.351, 16.62], [6.335, 1.775, 15.981], [6.804, 8.628, 16.626], [5.239, 5.405, 14.62], [6.708, 4.871, 18.649], [1.386, 10.366, 17.1], [3.251, 4.652, 18.53], [10.383, 2.146, 18.348], [3.199, 9.502, 16.479], [9.19, 0.967, 13.841], [3.304, 9.911, 18.698], [10.09, 3.566, 16.636], [8.0, 7.272, 13.37], [3.549, 5.984, 15.779], [1.692, 7.868, 15.912]]}, "notes_on_the_results": {"known_limit": "Where our DFT code holds a lanthanide's 4f shell in the core, it uses pslibrary's PAW files with an added f projector. That projector was set by agreement with VASP, so a repeat in VASP isn't wholly independent. "}, "run_times": ["melt and quench of 2 cells with the learned potential PET-MAD, 64 runs (164 atoms): 3,601 to 6,739 s each on 4 vCPUs (AMD EPYC).", "r²SCAN relaxation in VASP, 128 runs (164 atoms): 1,107 to 6,938 s each on 16 vCPUs (AMD EPYC, Intel Xeon).", "HSE06 single point in VASP, 4 runs (164 atoms): 1,391 to 2,169 s each on 16 vCPUs (AMD EPYC, Intel Xeon)."]}